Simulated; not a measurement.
{"material": "amorphous SiO₂/largely crystalline HfO₂ with an oxide layer of 75% Ca and 25% Na", "family": "dipole layers between amorphous silica and largely crystalline hafnia", "design": {"dopant": "Ca", "codopant": "Na", "share": 25}, "added_cations_1e14_per_cm2": {"Ca": 5.44, "Na": 1.81}, "method": "Learned potentials made this structure. NEP89 quenched the two films, and PET-MAD relaxed them, and then, with every mass set to 25 u, melted the middle of the stack at 5000 K, held it at 3200 K for 4.5 ps, cooled it to 1400 K in 9 ps and then to 100 K, and relaxed it. r²SCAN at 500 eV (PAW, Γ point, dipole correction) then relaxed it for up to 12 steps, towards 0.12 eV/Å. Atoms tagged 0 stayed where the potentials put them, and those tagged 2 moved as one body. The undoped stacks' and crystalline oxides' values were calculated beforehand in the DFT code, with the same PAW files. A threshold shift is the vacuum step of a blank, which is the same stack with a layer of HfO₂, less this stack's.", "check_against_measurements": "This method missed its check: for six elements, differences between mean shifts were 0.32 V off, where 0.25 was allowed and predicting no change gives 0.44. That supports a large change's direction, and not its size. The other quantities are unchecked. No measured shift was compared for Ca. No measured shift was compared for Na.", "limits": "There is no silicon channel, gate metal or fixed charge, and the layer was put at the interface by hand. The potentials have no explicit long-range electrostatics. PET-MAD's energies favour large dipoles more than r²SCAN's do, so it probably exaggerates differences between layers. The slab's free faces can set its gap. The melt's height is fixed by an assumed volume for each oxide, which the added thickness mostly repeats.", "note": "This is one small glass. Its step scatters from glass to glass by 0.6 to 1.2 V, depending on the layer, so only the mean of many is a prediction. A state's shares are as the DFT code divides it among the atoms, and another division would give other shares.", "zero_of_the_shifts": "The blank only adds HfO₂ to HfO₂, which should shift nothing, yet its vacuum step lies 0.26 ± 0.05 V from that of the stack with no layer, for an unknown cause. So the zero of these shifts is unsure by about that much, and those from the blank were mostly more negative than the measured ones.", "threshold_shift_of_all_cells_V": {"mean": -1.138, "standard_error": 0.086, "cells": 128, "mean_from_the_stack_with_no_layer": -0.874}, "r2SCAN": {"vacuum_step_hafnia_less_silica_eV": 0.303, "slab_gap_eV": 3.814, "highest_filled_state_shares": {"Si": 0.0, "O": 0.95, "Hf": 0.04, "Ca": 0.0, "Na": 0.0}, "lowest_empty_state_shares": {"Si": 0.18, "O": 0.68, "Hf": 0.03, "Ca": 0.07, "Na": 0.03}, "threshold_shift_V": -1.812, "largest_force_left_eV_per_angstrom": 0.027, "dopants": {"Ca": {"effective_coordination_number": 4.43, "oxygen_bond_angstrom": 2.3, "share_of_its_oxygens_on_Si": 0.52, "share_of_its_oxygens_on_Hf": 0.57}, "Na": {"effective_coordination_number": 3.95, "oxygen_bond_angstrom": 2.342, "share_of_its_oxygens_on_Si": 0.89, "share_of_its_oxygens_on_Hf": 0.56}}, "Si_O_Si_bridges": 41, "oxygens_on_one_Si": 14, "O_O_bonds": 0}, "structure_from_the_learned_potentials": {"cell_angstrom": [10.5, 10.5, 29.0], "elements": "Si O O O O O O Si O Si O O Si O Si Si O O O O O O O Si O Si Si Si O Si O O Si O Si O O O Si Si O O O O O O Si Si O O O O O O Si Si O O O O O Si Si O O O O Si O Si O Si O Hf Hf O Hf Hf Hf O O Hf Hf O O Hf Hf O Hf O O O O O O O Hf O Hf Hf O O O Hf O O O O O O Hf O O Hf O O O Hf O O O Hf O O O Hf O Hf O O O O O O O Hf Hf O Hf Hf O O O O Ca O O O Ca Na O Ca Ca Ca Na O O Ca O", "tags": "000101010101000101100110101010011100000101101001111000110010110010111110122221212221221211212122211112212211221111111222222112211121212112212111111111111111111", "positions_angstrom": [[4.192, 7.309, 6.549], [10.113, 2.678, 7.225], [5.676, 0.878, 5.427], [3.594, 2.78, 10.76], [7.445, 2.252, 6.932], [3.901, 5.024, 12.54], [2.158, 2.069, 6.703], [4.305, 7.278, 14.444], [2.629, 6.923, 6.321], [10.357, 1.199, 11.842], [1.363, 6.406, 8.649], [10.281, 5.921, 10.849], [7.486, 5.762, 8.883], [6.693, 7.176, 8.77], [5.198, 10.013, 6.246], [7.777, 1.658, 10.516], [8.448, 8.192, 6.682], [7.721, 5.347, 10.411], [8.524, 7.867, 11.208], [10.499, 6.681, 6.282], [5.989, 3.708, 5.559], [4.693, 0.52, 11.329], [2.176, 6.83, 11.09], [3.377, 1.341, 7.499], [9.883, 10.214, 11.31], [1.363, 6.176, 7.021], [9.251, 8.329, 15.86], [5.959, 2.256, 6.309], [3.88, 7.594, 12.838], [1.162, 3.162, 7.385], [6.44, 9.789, 7.267], [8.912, 2.036, 11.689], [0.895, 6.863, 10.106], [1.625, 3.212, 15.062], [8.837, 1.728, 7.529], [5.156, 6.067, 6.189], [8.263, 9.516, 9.085], [6.666, 4.734, 7.929], [5.213, 7.354, 9.387], [1.281, 1.631, 14.782], [4.788, 8.552, 5.642], [7.243, 0.19, 10.969], [4.666, 6.294, 10.462], [4.737, 2.256, 7.409], [0.365, 1.271, 13.382], [1.644, 3.34, 8.94], [6.424, 5.077, 6.335], [5.865, 9.864, 11.346], [8.267, 7.002, 15.713], [5.247, 2.609, 12.916], [0.333, 1.353, 16.071], [8.926, 6.031, 8.2], [8.643, 1.626, 9.137], [3.774, 10.405, 6.915], [4.954, 2.148, 11.428], [8.778, 6.2, 11.371], [4.245, 7.67, 8.146], [7.83, 5.786, 5.834], [5.41, 8.73, 10.298], [1.404, 4.589, 6.698], [0.246, 7.977, 15.417], [9.291, 9.045, 10.309], [8.938, 6.659, 6.689], [8.978, 0.225, 6.917], [8.561, 9.408, 14.848], [2.813, 1.052, 8.996], [0.166, 8.307, 9.836], [2.285, 2.245, 9.965], [6.168, 9.446, 12.855], [3.603, 6.366, 11.76], [8.284, 5.813, 12.815], [8.029, 9.513, 7.475], [5.711, 6.709, 17.592], [9.412, 1.472, 23.147], [4.164, 9.306, 22.046], [0.665, 7.866, 23.57], [5.912, 1.47, 23.147], [9.364, 4.904, 18.983], [9.412, 6.722, 23.146], [4.206, 6.627, 19.64], [2.414, 8.189, 21.753], [7.661, 9.308, 22.049], [2.413, 6.718, 23.143], [2.376, 4.351, 17.868], [0.659, 5.426, 23.512], [0.663, 4.055, 22.044], [6.796, 5.782, 16.204], [7.658, 5.428, 23.519], [2.41, 0.074, 19.402], [8.034, 6.607, 19.118], [7.664, 2.62, 23.573], [6.158, 1.028, 15.588], [5.913, 2.941, 21.758], [0.65, 9.532, 19.834], [7.664, 7.87, 23.573], [4.162, 7.867, 23.572], [7.661, 4.058, 22.047], [4.16, 4.206, 20.023], [4.164, 8.001, 18.18], [5.894, 0.049, 19.349], [7.702, 9.546, 19.893], [2.413, 2.938, 21.752], [4.16, 2.617, 23.571], [2.122, 5.765, 19.406], [7.658, 0.179, 23.522], [9.401, 0.219, 21.562], [0.203, 6.698, 19.32], [2.41, 7.16, 17.896], [0.665, 2.617, 23.571], [2.408, 0.214, 21.561], [3.691, 2.935, 18.554], [7.587, 4.156, 19.953], [5.476, 9.644, 17.607], [4.355, 0.113, 16.111], [1.857, 1.82, 18.555], [4.286, 2.116, 16.776], [1.097, 1.731, 10.946], [0.663, 9.305, 22.045], [9.411, 8.193, 21.758], [5.908, 0.218, 21.561], [0.659, 0.176, 23.514], [4.162, 4.056, 22.044], [2.409, 5.464, 21.56], [6.841, 1.548, 18.468], [4.208, 1.26, 19.561], [5.913, 6.719, 23.146], [5.907, 5.467, 21.56], [5.929, 5.418, 19.379], [0.683, 4.319, 19.956], [10.411, 4.912, 17.202], [4.163, 0.176, 23.517], [9.652, 2.822, 18.415], [5.914, 8.192, 21.758], [4.121, 9.278, 19.873], [9.4, 5.468, 21.56], [6.392, 2.738, 16.819], [9.321, 8.157, 19.287], [9.412, 2.943, 21.758], [2.413, 1.469, 23.144], [0.702, 3.053, 17.28], [4.162, 5.425, 23.516], [6.104, 4.092, 15.191], [5.838, 6.67, 14.408], [5.338, 4.074, 17.928], [6.241, 4.68, 12.903], [7.735, 4.361, 17.215], [4.242, 8.752, 15.174], [6.392, 2.537, 10.59], [8.777, 1.475, 19.751], [0.968, 9.729, 16.602], [3.374, 6.159, 15.106], [1.368, 6.238, 16.108], [7.574, 7.843, 13.578], [7.471, 0.559, 13.942], [3.281, 9.821, 13.052], [2.959, 9.886, 17.563], [9.319, 8.817, 17.436], [3.756, 3.873, 14.56], [2.661, 0.723, 14.782]]}, "structure_after_r2SCAN": {"cell_angstrom": [10.5, 10.5, 29.0], "elements": "Si O O O O O O Si O Si O O Si O Si Si O O O O O O O Si O Si Si Si O Si O O Si O Si O O O Si Si O O O O O O Si Si O O O O O O Si Si O O O O O Si Si O O O O Si O Si O Si O Hf Hf O Hf Hf Hf O O Hf Hf O O Hf Hf O Hf O O O O O O O Hf O Hf Hf O O O Hf O O O O O O Hf O O Hf O O O Hf O O O Hf O O O Hf O Hf O O O O O O O Hf Hf O Hf Hf O O O O Ca O O O Ca Na O Ca Ca Ca Na O O Ca O", "tags": "000101010101000101100110101010011100000101101001111000110010110010111110122221212221221211212122211112212211221111111222222112211121212112212111111111111111111", "positions_angstrom": [[4.192, 7.309, 6.549], [10.113, 2.678, 7.225], [5.676, 0.878, 5.427], [3.532, 2.829, 10.77], [7.445, 2.252, 6.932], [3.82, 5.072, 12.582], [2.158, 2.069, 6.703], [4.018, 7.489, 14.347], [2.629, 6.923, 6.321], [10.215, 1.269, 11.762], [1.363, 6.406, 8.649], [10.181, 5.93, 10.864], [7.486, 5.762, 8.883], [6.693, 7.176, 8.77], [5.198, 10.013, 6.246], [7.676, 1.68, 10.434], [8.448, 8.192, 6.682], [7.678, 5.352, 10.412], [8.452, 7.893, 11.204], [10.499, 6.681, 6.282], [5.989, 3.708, 5.559], [4.581, 0.566, 11.153], [2.094, 6.721, 11.058], [3.377, 1.341, 7.499], [9.799, 10.258, 11.27], [1.363, 6.176, 7.021], [8.829, 8.59, 15.815], [5.959, 2.256, 6.309], [3.716, 7.696, 12.706], [1.162, 3.162, 7.385], [6.44, 9.789, 7.267], [8.786, 2.111, 11.591], [0.816, 6.827, 10.1], [1.28, 3.408, 14.918], [8.837, 1.728, 7.529], [5.156, 6.067, 6.189], [8.263, 9.516, 9.085], [6.666, 4.734, 7.929], [5.213, 7.354, 9.387], [0.97, 1.829, 14.69], [4.788, 8.552, 5.642], [7.14, 0.23, 10.93], [4.646, 6.308, 10.471], [4.737, 2.256, 7.409], [0.142, 1.406, 13.295], [1.644, 3.34, 8.94], [6.424, 5.077, 6.335], [5.743, 9.916, 11.262], [7.866, 7.249, 15.711], [5.496, 2.532, 12.713], [-0.052, 1.558, 15.928], [8.926, 6.031, 8.2], [8.643, 1.626, 9.137], [3.774, 10.405, 6.915], [4.954, 2.169, 11.264], [8.682, 6.23, 11.407], [4.245, 7.67, 8.146], [7.83, 5.786, 5.834], [5.372, 8.759, 10.221], [1.404, 4.589, 6.698], [-0.21, 8.174, 15.314], [9.257, 9.045, 10.319], [8.938, 6.659, 6.689], [8.978, 0.225, 6.917], [8.156, 9.639, 14.775], [2.813, 1.052, 8.996], [0.13, 8.294, 9.855], [2.248, 2.236, 9.969], [5.931, 9.53, 12.784], [3.532, 6.38, 11.734], [8.133, 5.892, 12.843], [8.029, 9.513, 7.475], [5.147, 6.843, 17.46], [8.828, 1.636, 22.964], [3.581, 9.47, 21.863], [0.082, 8.03, 23.387], [5.329, 1.634, 22.964], [8.792, 4.988, 18.829], [8.828, 6.886, 22.963], [3.63, 6.832, 19.513], [1.83, 8.353, 21.57], [7.078, 9.472, 21.866], [1.83, 6.882, 22.96], [1.9, 4.515, 17.631], [0.076, 5.59, 23.329], [0.08, 4.219, 21.861], [6.419, 6.006, 16.19], [7.074, 5.592, 23.336], [1.901, 0.239, 19.234], [7.51, 6.752, 18.788], [7.08, 2.784, 23.39], [5.776, 1.207, 15.529], [5.33, 3.105, 21.574], [0.056, 9.803, 19.632], [7.081, 8.034, 23.39], [3.579, 8.031, 23.389], [7.078, 4.222, 21.864], [3.529, 4.416, 19.824], [3.615, 8.161, 18.04], [5.401, 0.229, 19.223], [7.157, 9.635, 19.719], [1.83, 3.102, 21.569], [3.577, 2.781, 23.388], [1.598, 5.9, 19.233], [7.075, 0.343, 23.338], [8.818, 0.383, 21.379], [-0.311, 6.853, 19.215], [1.862, 7.32, 17.732], [0.082, 2.781, 23.388], [1.825, 0.378, 21.378], [3.187, 3.095, 18.376], [6.981, 4.413, 19.785], [4.997, 9.777, 17.499], [3.967, 0.3, 16.015], [1.35, 1.983, 18.405], [3.86, 2.323, 16.602], [1.018, 1.723, 10.891], [0.08, 9.469, 21.862], [8.828, 8.357, 21.575], [5.325, 0.382, 21.378], [0.076, 0.34, 23.331], [3.579, 4.22, 21.861], [1.826, 5.628, 21.377], [6.45, 1.643, 18.349], [3.706, 1.436, 19.368], [5.33, 6.883, 22.963], [5.324, 5.631, 21.377], [5.346, 5.588, 19.25], [0.166, 4.434, 19.726], [9.906, 5.084, 17.06], [3.58, 0.34, 23.334], [9.112, 2.925, 18.262], [5.33, 8.356, 21.575], [3.562, 9.458, 19.714], [8.817, 5.632, 21.378], [6.008, 2.891, 16.765], [8.787, 8.228, 19.156], [8.829, 3.107, 21.575], [1.83, 1.633, 22.961], [0.195, 3.24, 17.178], [3.579, 5.589, 23.333], [5.724, 4.289, 15.151], [5.537, 6.856, 14.391], [4.884, 4.19, 17.837], [6.077, 4.719, 12.973], [7.328, 4.5, 17.112], [3.911, 8.996, 14.972], [6.283, 2.521, 10.274], [8.656, 1.041, 19.203], [0.617, 9.92, 16.333], [2.991, 6.45, 15.01], [0.879, 6.385, 15.93], [7.333, 7.966, 13.526], [7.036, 0.78, 13.843], [3.093, 9.984, 12.937], [2.495, 10.047, 17.404], [8.894, 9.122, 17.37], [3.389, 4.198, 14.75], [2.316, 0.883, 14.704]]}, "run_times": ["melt and quench of 2 cells with the learned potential PET-MAD, 64 runs (159 atoms): 2,047 to 5,089 s each on 4 vCPUs (AMD EPYC, Intel Xeon).", "r²SCAN relaxation, 128 runs (159 atoms): 94 to 1,174 s each on 16 vCPUs (AMD EPYC, Intel Xeon).", "HSE06 single point, 4 runs (159 atoms): 416 to 817 s each on 16 vCPUs (AMD EPYC, Intel Xeon)."]}